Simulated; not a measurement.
{"formula": "Rb2CuAsO4", "space_group": "P2_1/m", "property": "Bader charges", "method": {"name": "r²SCAN, with Bader's analysis of the density", "program": "our DFT code", "known_error": "In our tests on over 100 crystals, our DFT code's and VASP's mean charges of an element differed by 0.01 e in the median, and by about 0.3 e at most, in perchlorates, where our DFT code's match a calculation with all the electrons."}, "notes": ["Sites are numbered by element in the order of the structure's list, and are given only where an element's atoms differ by 0.05 e or more.", "A Bader charge is not an oxidation state: in a salt it's usually smaller, and in an alloy it also counts how the atoms share the space.", "Our own script averages the atoms' charges, and gives any maximum of the density on a bond between two like atoms of a non-metal or metalloid to those atoms.", "The remaining notes are on the crystal's structure and ground state.", "r²SCAN binds monovalent Cu in oxides too weakly against divalent Cu and the metal, by about 0.1 eV for each Cu atom in our test against measurement. So it makes Cu₂O unstable against CuO and Cu, though the real one is stable.", "r²SCAN puts Cu's and Ag's filled d levels too high, so such a compound's gap is typically 0.8 to 1.5 eV too narrow, and can close."], "values": {"mean_charges_e": {"Rb": 0.87, "Cu": 0.57, "As": 2.73, "O": -1.26}, "charges_of_unlike_sites_e": {"O1": -1.29, "O2": -1.29, "O3": -1.23}, "mean_basin_volumes_Å3": {"Rb": 26.5, "Cu": 19.8, "As": 7.9, "O": 17.6}}, "structure": {"cell": {"a": 6.267, "b": 6.025, "c": 8.076, "beta": 98.37}, "sites": [["Rb", "2e", 0.191, 0.25, 0.526], ["Rb", "2e", 0.5392, 0.25, 0.1687], ["Cu", "2a", 0, 0, 0], ["As", "2e", 0.7365, 0.25, 0.7209], ["O", "2e", 0.5142, 0.25, 0.8137], ["O", "2e", 0.6897, 0.25, 0.5116], ["O", "4f", 0.1097, 0.5172, 0.221]], "relaxed_in": "r²SCAN", "starting_structure": "a guess, made by putting other elements into another crystal's structure, and relaxing or resizing it with learned potentials"}, "ground_state": {"method": "r²SCAN", "program": "our DFT code", "energy_above_hull_meV_per_atom": 1, "magnetic_order": "none"}, "run_times": {"this_property": ["Our DFT code, r²SCAN single point with Bader charges (16 atoms, 120 k-points): 12 s on 16 vCPUs (Intel Xeon)."]}}